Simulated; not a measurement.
{"formula": "Cs3RhO3", "space_group": "Cmcm", "property": "lattice thermal conductivity", "of": {"temperature_K": 600}, "method": {"name": "the phonons' Boltzmann equation with three-phonon, four-phonon and isotope scattering, and wave-like tunnelling between branches, on forces from r²SCAN+rVV10", "program": "The DFT code, phono3py 4.13 and FourPhonon 1.3, with our own scripts for the force constants", "known_error": "In our tests near 300 K, some in PBEsol, crystals that were too anharmonic for this method or had imaginary modes came out at 0.3 to 4 times the measured value."}, "notes": ["The crystal is taken as perfectly ordered, and any mixing of its elements on one kind of site, as in a solid solution, would usually lower the conductivity, and greatly if their masses differ widely.", "An element's sites are numbered in the order in which the structure lists them.", "Wavevectors q are in the reciprocal axes of the conventional cell. After ≡ comes the shortest equivalent one."], "caution": "Some of these results are doubtful; see the notes after them.", "values": {"conductivity_W_per_m_K": null}, "structure": {"cell": {"a": 9.601, "b": 11.923, "c": 6.056}, "sites": [["Cs", "4c", 0, 0.11, 0.25], ["Cs", "8g", 0.1953, 0.3868, 0.25], ["Rh", "4c", 0, 0.7079, 0.25], ["O", "4c", 0, 0.8626, 0.25], ["O", "8g", 0.1688, 0.636, 0.25]], "relaxed_in": "r²SCAN+rVV10", "starting_structure": "a calculated one from the Alexandria database"}, "ground_state": {"method": "r²SCAN+rVV10", "program": "dft", "energy_above_hull_meV_per_atom": 16, "magnetic_order": "none"}, "notes_on_the_results": {"notes": ["The conductivity isn't settled, since in displacements as large as thermal motion's at 600 K the cubic forces are 33.3% of the harmonic ones, and we trust force constants of the lattice at rest only up to 30%. The fitted force constants give no imaginary phonon.", "Its phonons' widths are on average 21.6% of their frequencies, counting none as over 100%, where we trust this perturbation theory only up to 8%. Without four-phonon scattering, whose calculated rates are unsure once they are so high, the mean width would be 10.0%. The solution itself came to 0.46 W/(m K), as a mean over directions. That and the figures below may be far off, and count as no values. In our tests, crystals that were too anharmonic mostly came out at 0.4 to 0.9 times their measured conductivities, but CuI at 4 times. The force constants were fitted to the forces in 100 randomly displaced supercells, with Born charges found by perturbation theory with r²SCAN.", "By direction, the solution came to 0.47 W/(m K) along a, 0.46 along b and 0.44 along c.", "The heat capacity is 1.61 MJ/(m³ K). In displacements as large as classical thermal motion's, the cubic forces are 33% of the harmonic ones. The strongest bonds set that figure, which says little of a loosely held atom. Over all the modes, most of which carry little heat, the phonons' widths are on average 21.6% of their frequencies, and would be 10.0% without four-phonon scattering. Four-phonon collisions make 40% of the scattering of those that carry the heat.", "Half of the heat is carried by phonons below 44 cm⁻¹, and nine tenths below 183, in a spectrum that reaches 719 and whose widest gap runs from 293 to 658. Half is carried by free paths of over 1.5 nm, in modes that hold 2.7% of the heat capacity. Half is carried by phonons that are faster than 1.3 km/s, and half by those that live longer than 1.1 ps. These medians follow whichever modes still carry the heat, so more scattering can raise them.", "By frequency, in steps of 50 cm⁻¹ from zero, the shares of the heat are 61, 24, 3, 4, 1 and 3%, with 4% above 300. By branch, counted from the lowest at each wavevector, the first 6 carry 17, 19, 5, 5, 5 and 9%, and the other 36 together 41%.", "These are the 8 modes with the largest shares of the heat on this mesh of 630 wavevectors, each with its number of equivalent wavevectors, its frequency, speed and lifetime, and their joint share: branch 2 at q = (0, 1/5, 0), ×2, 7 cm⁻¹, 1.3 km/s, 82 ps, 4.3%; branch 2 at q = (0, 0, 1/9), ×2, 8 cm⁻¹, 1.3 km/s, 58 ps, 3.6%; branch 1 at q = (1/7, 1/5, 0), ×4, 9 cm⁻¹, 1.2 km/s, 38 ps, 3.1%; branch 1 at q = (0, 0, 1/9), ×2, 7 cm⁻¹, 1.1 km/s, 55 ps, 2.6%; branch 2 at q = (1/7, 0, 0), ×2, 6 cm⁻¹, 1.1 km/s, 45 ps, 1.6%; branch 1 at q = (2/7, 1/5, 0), ×4, 14 cm⁻¹, 1.2 km/s, 21 ps, 1.3%; branch 6 at q = (1/7, 1/5, 2/9), ×8, 44 cm⁻¹, 2.6 km/s, 1.8 ps, 1.0%; branch 2 at q = (0, 1/5, 1/9), ×4, 17 cm⁻¹, 2.1 km/s, 4.0 ps, 1.0%. The modes nearest Γ also stand for the longer waves that the mesh misses, so their shares, and those of the lowest frequencies, depend on the mesh. The four-phonon rates are sampled at random, so the lifetime and share of a mode that is scattered mostly that way can be far off.", "It would be 78% higher without four-phonon scattering, the same with one isotope of each element, and the same by relaxation times, which treat every collision as resisting the flow. Tunnelling between modes gives 52% of it, or 0.24 W/(m K), which is left out of the shares of the heat above. Our own correction for the longest sound waves, which phono3py's mesh samples poorly, gives 4% of the conductivity. In grains of 100 nm, whose walls scatter every phonon, it is 0.44 W/(m K), or 96% as much. That includes 0.24 W/(m K) of tunnelling, which was calculated again with the walls' scattering added to the modes' widths. Of the heat in those grains, tunnelling aside, half is carried below 46 cm⁻¹ and nine tenths below 191, and the lowest three branches carry 35%. With tunnelling, the conductivity within such a grain is 0.46 W/(m K) along a, 0.44 along b and 0.41 along c. Tunnelling isn't calculated again for the mean values without four-phonon scattering and with one isotope of each element, but is held at 0.24 W/(m K).", "By the fitted force constants, the lowest optical mode at Γ is 25 cm⁻¹, with 94% of its kinetic energy on Cs (50% on Cs1 and 44% on Cs2); and the lowest mode of the waves that double the cell, at the zone-boundary point q = (1, 0, 0) ≡ (0, 1, 0), is 9 cm⁻¹, moving the atoms mostly along a, with 52% of its kinetic energy on Cs (50% on Cs2), 30% on Rh and 18% on O (17% on O2). Under 40 cm⁻¹ the fit can be off by tens of cm⁻¹, and can hide a weak instability. A mode can be low because its atoms are heavy, so these shares needn't show which atom is held most loosely.", "At 600 K its phonons are strongly damped. Heat then also shifts their frequencies, which is left out, and can change the value by a third or more.", "In its harmonic spectrum, by frozen waves, a mode at Γ or on the zone's boundary is too soft, beside the calculation's noise, to be sure of its frequency or that it's real.", "The remaining notes are on the crystal's structure and ground state.", "The crystal's relaxation began in space group P2_1/m with 14 atoms in the primitive cell, and ended within 0.03 Å of the higher symmetry of space group Cmcm.", "In our tests on compounds of Rh, Ir, Pd, Pt or Au with oxygen or a halogen, so narrow a gap in r²SCAN+rVV10 was typically 45 to 65% narrower than HSE06's, which may itself be too wide."]}, "run_times": {"this_property": ["Drawing of randomly displaced supercells: 2 s on 4 vCPUs (AMD EPYC).", "r²SCAN+rVV10 single point, 104 runs: from 10 s (42 atoms, 2×2×2 k-mesh) to 72 s (70 atoms, 2×2×2 k-mesh) on 16 vCPUs (Intel Xeon), summing to 49 min.", "r²SCAN DFPT permittivity and Born charges with their ground state (14 atoms, 64 k-points, further k-points of its own for the field's response): 29 s on 16 vCPUs (Intel Xeon).", "phono3py and FourPhonon, phonon Boltzmann transport with three-phonon scattering and randomly sampled four-phonon processes, after a fit of force constants to given forces (14 atoms, 630 three-phonon q-points): 4.9 min on 16 vCPUs (AMD EPYC).", "Together these used 15 vCPU-hours."]}}